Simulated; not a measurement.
{"formula": "Ca3MgP", "space_group": "P2_1/m", "property": "plasma frequency and Fermi velocity", "method": {"name": "r²SCAN+rVV10", "program": "The DFT code and BoltzTraP2 26.3.1", "known_error": "In our tests on 28 metals, its plasma frequencies missed the measured ones by 13% in the median and were mostly too high, most of all in the magnets Fe and FeSn, at 1.7 and 2.6 times the measured."}, "notes": ["BoltzTraP2 interpolated the bands from 1386 irreducible k-points. The sums over the Fermi surface are at 300 K, without spin–orbit coupling. The plasma frequency is Drude's, unscreened. All electrons are taken to have one mean free path λ, which isn't calculated. Correlations that make electrons heavier are left out.", "These are the figures of the magnetic order that is given, and can change much with that order."], "caution": "The crystal's structure or ground state is in some doubt; see the notes after the results.", "structure": {"cell": {"a": 7.395, "b": 4.315, "c": 9.584, "beta": 99.95}, "sites": [["Ca", "2e", 0.0334, 0.25, 0.1552], ["Ca", "2e", 0.5393, 0.25, 0.156], ["Ca", "2e", 0.6646, 0.25, 0.6067], ["Mg", "2e", 0.1405, 0.25, 0.586], ["P", "2e", 0.7307, 0.25, 0.914]], "relaxed_in": "r²SCAN+rVV10", "starting_structure": "a calculated one from the Alexandria database"}, "values": {"plasma_frequency_eV": 1.95, "rms_fermi_velocity_1e5_m_per_s": 3.46, "resistivity_times_mean_free_path_1e-16_ohm_m2": 51.5, "lowest_plasma_frequency_eV": 0.73, "highest_plasma_frequency_eV": 2.9, "resistivity_times_mean_free_path_along_best_axis_1e-16_ohm_m2": 27.3, "resistivity_times_mean_free_path_along_worst_axis_1e-16_ohm_m2": 218, "spin_polarisation_of_current_percent": -32}, "ground_state": {"method": "r²SCAN+rVV10", "program": "dft", "energy_above_hull_meV_per_atom": 57, "magnetic_order": "ferromagnetic", "kind_of_order_is_decided_in_this_method": false}, "notes_on_the_results": {"notes": ["The plasma frequency is 2.90 eV along b, 1.56 at 2° from a and 0.73 at 2° from the normal to the ab plane, with a root mean square of 1.95.", "The resistivity times λ is 27.3 × 10⁻¹⁶ Ω m² along b, 58.7 at 3° from a and 218 at 3° from the normal to the ab plane, with a harmonic mean of 51.5.", "The mean plasma frequency is 1.14 eV for the majority spin and 1.58 eV for the minority spin, which add in squares. In these sums the two spins have 0.17 and 0.19 states per eV and atom, with root-mean-square velocities of 2.94 and 3.86 × 10⁵ m/s. With one relaxation time, the current's spin polarisation is 32%, in favour of the minority spin.", "The remaining notes are on the crystal's structure and ground state.", "The magnetic order is undecided, since the lowest states are too close to rank with confidence. DFT often gives a metal weak moments that the real one lacks, so this one's may not be real."]}, "run_times": {"this_property": ["r²SCAN+rVV10 single point with band energies, 8 runs (10 atoms, 294 k-points, spin-polarised): from 34 s (bands at 186 k-points) to 59 s (bands at 320 k-points) on 16 vCPUs (AMD EPYC), summing to 6.3 min.", "BoltzTraP2, band interpolation and Boltzmann transport, 4 runs (10 atoms): from 4 s (12 bands, 186 irreducible k-points) to 14 s (13 bands, 1,386 irreducible k-points) on 4 vCPUs (AMD EPYC), summing to 28 s.", "Together these used 1.7 vCPU-hours."]}}